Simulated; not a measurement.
{"formula": "CsPmSnS3", "space_group": "P2_1/m", "property": "electric field gradients and quadrupole couplings", "method": {"name": "r²SCAN+rVV10", "program": "our DFT code", "known_error": "In our tests on 74 crystals, 83 quadrupole couplings of various elements lay typically 10% from the measured ones, and within 25% four times in five, though small ones can be far off."}, "notes": ["The gradients are for atoms at rest. Vzz is the tensor's principal value of largest size. A coupling is the size of eQVzz/h, for the isotope's tabulated quadrupole moment Q (Stone, IAEA, INDC(NDS)-0833, 2021). A site's number counts its element's sites in the structure's order.", "Spin–orbit coupling is left out, which can move the gradients at and beside Sn. In our tests it moved some heavy elements' by next to nothing, and Bi's in Bi₂Se₃ by over half.", "Any hyperfine field from the 4f moments of Pm is left out.", "The remaining notes are on the crystal's structure and ground state.", "Pm is calculated as trivalent, with its 4f electrons held in the core, so their moment and levels are left out. Its PAW file is pslibrary's, regenerated with an added f projector that was set by agreement with VASP.", "The gap in r²SCAN+rVV10 is typically 20 to 30% too narrow, by our tests.", "The ground state's values with spin–orbit coupling are our DFT code's without it, plus the changes that VASP finds in r²SCAN, since our DFT code can't add it with our PAW files that hold 4f electrons in the core."], "caution": "Some of these results are doubtful; see the notes after them.", "values": {"sites": {"Cs": {"Vzz_1e21_V_per_m2": -9.24, "asymmetry": 0.32, "isotope": "133Cs", "quadrupole_coupling_size_MHz": 0.767, "highest_NQR_line_MHz": 0.163}, "Pm": {"Vzz_1e21_V_per_m2": null}, "Sn": {"Vzz_1e21_V_per_m2": -13.4, "asymmetry": 0.01}, "S1": {"Vzz_1e21_V_per_m2": 9.94, "asymmetry": 0.04, "Vzz_axis": "towards a neighbouring Sn", "isotope": "33S", "quadrupole_coupling_size_MHz": 16.7, "highest_NQR_line_MHz": 8.34}, "S2": {"Vzz_1e21_V_per_m2": 0.87, "asymmetry": 0.75, "Vzz_axis": "along a", "isotope": "33S", "quadrupole_coupling_size_MHz": 1.46, "highest_NQR_line_MHz": 0.795}, "S3": {"Vzz_1e21_V_per_m2": 7.86, "asymmetry": 0.93, "Vzz_axis": "along b", "isotope": "33S", "quadrupole_coupling_size_MHz": 13.2, "highest_NQR_line_MHz": 7.49}}}, "structure": {"cell": {"a": 8.838, "b": 4.096, "c": 11.434, "beta": 109.34}, "sites": [["Cs", "2e", 0.2315, 0.25, 0.2662], ["Pm", "2e", 0.6402, 0.25, 0.1488], ["Sn", "2e", 0.1455, 0.25, 0.5636], ["S", "2e", 0.1211, 0.25, 0.7764], ["S", "2e", 0.5881, 0.25, 0.8967], ["S", "2e", 0.6567, 0.25, 0.4045]], "relaxed_in": "r²SCAN+rVV10", "starting_structure": "a calculated one from the Alexandria database"}, "ground_state": {"method": "r²SCAN+rVV10", "program": "our DFT code", "energy_above_hull_meV_per_atom": 27, "magnetic_order_without_4f_moments": "none"}, "notes_on_the_results": {"notes": ["In 10²¹ V/m², Vzz comes out as +4.99 (asymmetry 0.30) at Pm. That isn't given as a value, since the 4f electrons are frozen as a round shell, which leaves out their own gradient.", "By Löwdin's projections, S1's p orbital along the axis of Vzz holds 1.42 electrons, and the two across it 1.66 each on average; S2's p orbital along the axis of Vzz holds 1.60 electrons, and the two across it 1.60 each on average; S3's p orbital along the axis of Vzz holds 1.41 electrons, and the two across it 1.63 each on average. These counts move charge from anions to cations, so they compare only between sites with like neighbours, and to about 0.03 electron. In our tests such counts followed large changes of a gradient, but not always those of about 10%.", "Where the asymmetry is near 1, Vzz's sign and axis say little."]}, "run_times": {"this_property": ["Our DFT code, r²SCAN+rVV10 single point with electric field gradients (12 atoms, 120 k-points): 7 s on 16 vCPUs (AMD EPYC).", "Our DFT code, r²SCAN+rVV10 single point (12 atoms, 120 k-points): 13 s on 16 vCPUs (Intel Xeon).", "Together these used 5.3 vCPU-minutes."]}}